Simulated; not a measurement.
{"material": "amorphous B₇₀Si₂₂Na₈ oxide", "nominal_atomic_percent": {"B": 27.67, "Na": 3.16, "O": 60.47, "Si": 8.7}, "how_its_cells_were_made": "The learned potential PET-MAD-S 1.6 cooled 6 melts of about 98 atoms (starting temperature 3500 to 4300 K) at 95 to 120 K/ps, with its pressure corrected to DFT's, to 45% of their starting temperature, and then to 300 K in a few ps. VASP, in r²SCAN+rVV10 without spin, then relaxed each glass's atoms and volume at 0 K. Springs kept the hot anions from pairing. So fast a quench leaves more disorder than a real glass has, and the composition may really crystallise or unmix.", "cell": "Number 3 of 6. One cell's values scatter about the glass's.", "atoms_in_the_cell": {"B": 27, "Na": 3, "O": 60, "Si": 9}, "structure": {"method": "A learned potential's quench, last relaxed in r²SCAN+rVV10 by our DFT code.", "cubic_cell_side_angstrom": 10.66, "positions_angstrom": {"B": [[8.31, 7.01, 6.34], [6.61, 7.18, 10.23], [3.96, 8.82, 4.95], [4.22, 1.07, 8.82], [2.79, 8.12, 2.85], [10.49, 5.96, 10.45], [2.47, 5.55, 2.8], [6.85, 9.64, 9.88], [8.5, 8.57, 4.36], [4.86, 1.18, 4.87], [5.62, 2.04, 2.81], [5.34, 3.1, 9.73], [7.2, 4.9, 9.59], [8.91, 2.42, 4.5], [6.07, 6.51, 1.79], [9.48, 6.14, 1.97], [0.68, 0.69, 7.55], [4.86, 4.22, 6.27], [1.18, 6.57, 6.2], [2.12, 2.43, 8.31], [2.76, 1.67, 3.51], [0.27, 6.24, 3.78], [3.17, 3.9, 4.45], [1.39, 10.01, 9.63], [8.36, 4.31, 3.07], [9.42, 3.91, 10.29], [5.57, 0.11, 1.13]], "Na": [[8.43, 1.26, 1.48], [0.96, 3.35, 1.64], [7.75, 1.67, 9.06]], "O": [[6.52, 0.0, 0.02], [2.86, 4.65, 1.68], [0.59, 10.51, 8.62], [2.96, 8.28, 4.22], [2.44, 3.74, 8.46], [5.1, 0.77, 6.15], [6.54, 3.71, 9.5], [8.59, 3.12, 5.63], [9.97, 6.68, 0.83], [8.29, 5.65, 6.5], [5.21, 9.12, 4.46], [7.59, 4.89, 4.03], [8.73, 4.98, 1.94], [3.65, 0.94, 4.24], [2.35, 2.93, 3.88], [9.77, 6.7, 3.19], [1.62, 0.04, 0.12], [4.19, 0.37, 0.69], [3.23, 5.16, 3.99], [2.69, 9.23, 2.06], [7.67, 9.08, 3.4], [3.99, 3.49, 5.49], [8.82, 3.01, 3.23], [0.98, 2.03, 7.67], [5.89, 1.71, 4.14], [0.41, 0.23, 6.28], [0.49, 6.71, 5.04], [9.67, 9.23, 4.66], [6.14, 1.31, 1.82], [2.23, 1.18, 2.34], [6.52, 6.08, 9.44], [1.85, 5.41, 6.5], [5.81, 7.14, 2.95], [0.25, 6.66, 9.37], [6.2, 4.07, 6.14], [6.3, 9.19, 7.0], [6.29, 8.41, 9.74], [8.03, 7.53, 5.11], [4.84, 3.14, 2.59], [2.91, 1.42, 8.78], [6.94, 7.11, 0.9], [8.53, 10.5, 6.62], [8.54, 4.88, 9.73], [5.5, 5.33, 1.44], [3.76, 9.12, 6.28], [2.66, 6.9, 2.33], [9.38, 1.15, 4.48], [2.77, 6.37, 8.78], [5.24, 1.96, 8.97], [4.4, 5.0, 7.27], [10.64, 4.58, 10.55], [7.89, 9.94, 8.99], [1.01, 5.35, 3.06], [1.89, 8.75, 9.47], [4.42, 3.46, 10.64], [8.51, 7.85, 7.4], [5.59, 9.58, 1.91], [4.54, 10.44, 8.46], [1.12, 7.59, 7.12], [9.19, 2.64, 10.54]], "Si": [[6.09, 8.74, 3.15], [4.93, 10.02, 6.95], [4.37, 4.19, 1.43], [7.83, 9.32, 7.49], [1.5, 7.4, 8.69], [9.7, 10.59, 5.51], [2.85, 5.12, 7.76], [7.65, 4.46, 5.6], [2.75, 10.64, 1.31]]}}, "density": {"method": "The volume that VASP's r²SCAN+rVV10 gave after the learned potential's quench.", "known_error": "It was 4% from the measured density (root mean square) in 45 oxide glasses and dense films.", "g_per_cm3": 2.16}, "thermal_conductivity": {"method": "Calculated by the harmonic theory of Allen and Feldman, in r²SCAN+rVV10 without spin, by our plane-wave PAW DFT code. That relaxed the cell's atoms again at its volume, to 0.003 eV/Å, and found its force constants by perturbation theory, at 500 eV and Γ. They were interpolated to 4×4×4 wavevectors, with the long-ranged forces of the Born charges. A mode's diffusivity sums its couplings to the others by the heat flux, and we gave that sum's delta function a Gaussian's standard deviation of 1.9 meV, which is four spacings of the lower half of the modes. The modes have Bose–Einstein statistics, and the structure is frozen at every temperature. Anharmonicity, the long free paths of sound waves, any electrons' heat and a film's interfaces are left out.", "known_error": "It usually reads low, and it failed its check on films. For about 55 bulk oxide glasses at room temperature, it gave a median 0.8 of the measured value, and 0.65 to 1.1 for eight in ten. About a quarter of those were measured as diffusivities, which we multiplied by our own heat capacities. For 19 oxide and nitride films the median was 0.8 too, but that range was 0.5 to 1.6, and it predicted the changes between one laboratory's films no better than assuming none. In–Zn and In–Ga–Zn oxides read 0.45 to 0.75, and no oxide of Hf or Zr could be checked. Other temperatures are nearly unchecked, and the cold values can be much lower still, as Si₃N₄'s was at 100 K.", "at_300_k_w_per_m_k": 0.677, "along_x_y_and_z_at_300_k_w_per_m_k": [0.464, 0.842, 0.727], "by_temperature_w_per_m_k": {"100 K": 0.333, "150 K": 0.447, "200 K": 0.538, "250 K": 0.614, "300 K": 0.677, "400 K": 0.778, "500 K": 0.852, "600 K": 0.906}}, "dielectric_response": {"method": "Perturbation theory in r²SCAN+rVV10 by our DFT code, on a shifted 2×2×2 mesh, with the ions' part from the harmonic modes at Γ. One soft mode can dominate that part in a cell.", "known_error": "These weren't themselves checked against measurements. In 356 oxide cells both constants were a median 2% above those of a method in VASP, whose static constant erred by about 25% against measured oxides. That one was 1.6 to 1.8 times too high for five of nine films with much La or Zr, and only 0.4 to 0.6 of the four highest measured constants, those of Nb₂O₅, SrTa₂O₆, LaLuO₃ and a bismuth borate.", "electronic_dielectric_constant": 2.25, "static_dielectric_constant": 4.43, "mean_born_charges_e": {"B": 2.25, "Na": 1.12, "O": -1.56, "Si": 3.28}}, "run_times": ["r²SCAN+rVV10 relaxation, perturbation theory with a field and Allen–Feldman sums in our DFT code (99 atoms): 374 s on 16 vCPUs (AMD EPYC)."]}